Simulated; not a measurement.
{"formula": "Cu2S", "space_group": "Pn-3m", "property": "relaxed structure and formation energy", "method": {"name": "r²SCAN", "program": "dft", "known_error": "On compounds other than oxides and halides in our tests, it missed measured formation enthalpies by 0.06 eV per atom and volumes by 1.6% on average. Its competing phases and elements may have used any of our builds. Put on one zero, their energies agreed within 0.13 meV per atom in nine of ten, but about one magnetic run in fifty ended in another state."}, "notes": ["A learned potential took the relaxation's first steps, and DFT finished it. No distortion of lower symmetry was looked for, except any that an order of spins or orbitals brings, so the crystal may be unstable against one.", "The hull is built from a list of measured and predicted phases of these elements, in the same method. Most of those were relaxed by a learned potential and then loosely by DFT, which in a few left the potential's cell as it was.", "In our tests the cohesive energies of 22 transition metals missed by 0.4 eV per atom on average, and a compound carries its elements' errors in proportion.", "The formation energy is relative to fcc Cu and orthorhombic S₈.", "r²SCAN puts Cu's and Ag's filled d levels too high, so such a compound's gap is typically 0.6 to 1.1 eV too narrow, and can close."], "caution": "Some of these results are doubtful; see the notes after them.", "structure": {"origin_choice": 2, "cell": {"a": 4.907}, "sites": [["Cu", "4b", 0, 0, 0], ["S", "2a", 0.25, 0.25, 0.25]], "relaxed_in": "r²SCAN", "before_relaxation": {"source": "a calculated one from the Open Quantum Materials Database", "space_group": "Pn-3m", "origin_choice": 2, "cell": {"a": 4.964}, "sites": [["Cu", "4b", 0, 0, 0], ["S", "2a", 0.25, 0.25, 0.25]]}}, "values": {"formation_energy_eV_per_atom": -0.121, "energy_above_hull_meV_per_atom": 101, "cohesive_energy_eV_per_atom": 3.7, "band_gap_eV": 1.66, "gap_is_direct": true, "least_direct_gap_eV": 1.66, "density_g_per_cm3": 4.47, "volume_Å3_per_atom": 19.69, "magnetic_order": "none", "dimensions_of_bonding": 3, "is_polar": false, "nearest_neighbours_Å": {"Cu–S": 2.12}, "neighbours": {"Cu": "2 S at 2.12 Å (180° apart)", "S": "4 Cu at 2.12 Å [SCu₄ tetrahedron]"}, "shortest_distances_of_other_pairs_Å": {"Cu–Cu": 3.47}, "lowest_mixture_of_other_formulas": [{"formula": "Cu3S2", "space_group": "P-42_1m", "share_of_atoms": 0.833, "formation_energy_eV_per_atom": -0.267, "structure_is_by_analogy": true}, {"formula": "Cu", "share_of_atoms": 0.167}], "energy_above_that_mixture_meV_per_atom": 101}, "measured": ["Measured on Cu2S (chalcocite, orthorhombic): band gap 1.2 eV (direct).", "Measured on Cu2S (phase not stated): band gap 1.21 eV.", "Measured on Cu2S (phase not stated): cohesive energy 3.55 eV per atom (heats of formation).", "Measured on Cu2S (chalcocite, monoclinic, P21/c): density 5.7 g/cm³.", "Measured on Cu2S (chalcocite, P21/c): density 5.8 g/cm³ (specific gravity).", "Measured on Cu2S (chalcocite, monoclinic, P21/c): density 5.6 g/cm³.", "Measured on Cu2S (phase not stated): formation enthalpy -79.5 kJ/mol.", "Measured on Cu2S (α): formation enthalpy -79.5 kJ/mol (298.15 K).", "Measured on Cu2S (chalcocite, P21/c): formation enthalpy -81.2 kJ/mol, or -0.281 eV/atom (298.15 K).", "Measured on Cu2S (monoclinic low chalcocite, P21/c): smallest direct gap 1.28 eV (nanostructure, film, UV-visible reflectance).", "Measured on Cu2S (γ): smallest direct gap 1.7 eV (film, 300 K, transmission and reflection).", "Measured on Cu2S (γ): smallest direct gap 1.83 eV (film, 300 K, transmission and reflection).", "Measured on Cu2S (P43212): volume 15.02 Å³/atom (diffraction)."], "notes_on_the_results": {"notes": ["Another structure of this formula, one from the Materials Project in space group P2_1/c, lies 82 meV per atom below the crystal. That structure has a formation energy of −0.204 eV per atom and 14.8 Å³ per atom, and is listed with 144 atoms in its primitive cell. On its own mesh of k-points, that structure's gap is 0.6 eV in r²SCAN (a full calculation, which looks between those k-points, may find it up to 1 eV narrower, or closed).", "Another structure of this formula, one from the Materials Project in space group P4_32_12, lies 76 meV per atom below the crystal.", "No moments survive from a start with parallel spins.", "The band gap is direct, at Γ."]}, "run_times": {"relaxation_and_ground_state": ["The learned potential PET-MAD, first guess at the structure, which DFT may not use (6 atoms): 12 s on 4 vCPUs (AMD EPYC).", "r²SCAN single point, 2 runs (6 atoms): 9 s (500 k-points) and 10 s (5×5×5 k-mesh, spin-polarised) on 4 vCPUs (Intel Xeon).", "r²SCAN relaxation (6 atoms, 5×5×5 k-mesh, 6 steps): 9 s on 4 vCPUs (Intel Xeon).", "r²SCAN single point with band energies, 2 runs (6 atoms, 5×5×5 k-mesh): 7 s (bands at 2 k-points) and 11 s (bands at 36 k-points) on 4 vCPUs (Intel Xeon).", "Together these used 3.9 vCPU-minutes."]}}